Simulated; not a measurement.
{"formula": "Cu2TaS4", "space_group": "P-42m", "property": "plasma frequency and Fermi velocity", "method": {"name": "r²SCAN+rVV10", "program": "The DFT code and BoltzTraP2 26.3.1", "known_error": "In our tests on 28 metals, its plasma frequencies missed the measured ones by 13% in the median and were mostly too high, most of all in the magnets Fe and FeSn, at 1.7 and 2.6 times the measured."}, "notes": ["BoltzTraP2 interpolated the bands from 140 irreducible k-points. The sums over the Fermi surface are at 300 K, without spin–orbit coupling. The plasma frequency is Drude's, unscreened. All electrons are taken to have one mean free path λ, which isn't calculated. Correlations that make electrons heavier are left out.", "These are the figures of the magnetic order that is given, and can change much with that order."], "caution": "The crystal's structure or ground state is in some doubt; see the notes after the results.", "values": {"plasma_frequency_eV": 1.54, "rms_fermi_velocity_1e5_m_per_s": 2.19, "resistivity_times_mean_free_path_1e-16_ohm_m2": 48.6, "lowest_plasma_frequency_eV": 1.43, "highest_plasma_frequency_eV": 1.59, "resistivity_times_mean_free_path_along_best_axis_1e-16_ohm_m2": 47.7, "resistivity_times_mean_free_path_along_worst_axis_1e-16_ohm_m2": 50.4, "spin_polarisation_of_current_percent": -68}, "structure": {"cell": {"a": 5.574, "c": 4.801}, "sites": [["Cu", "2e", 0.5, 0, 0], ["Ta", "1a", 0, 0, 0], ["S", "4n", 0.2484, 0.2484, 0.2487]], "relaxed_in": "r²SCAN+rVV10", "starting_structure": "a calculated one from the Alexandria database"}, "ground_state": {"method": "r²SCAN+rVV10", "program": "dft", "energy_above_hull_meV_per_atom": 108, "magnetic_order": "ferromagnetic", "kind_of_order_is_decided_in_this_method": false}, "notes_on_the_results": {"notes": ["The plasma frequency is 1.59 eV in the ab plane and 1.43 along c, with a root mean square of 1.54.", "The resistivity times λ is 47.7 × 10⁻¹⁶ Ω m² in the ab plane and 50.4 along c, with a harmonic mean of 48.6.", "The mean plasma frequency is 0.62 eV for the majority spin and 1.41 eV for the minority spin, which add in squares. In these sums the two spins have 0.09 and 0.31 states per eV and atom, with root-mean-square velocities of 1.85 and 2.28 × 10⁵ m/s. With one relaxation time, the current's spin polarisation is 68%, in favour of the minority spin.", "The remaining notes are on the crystal's structure and ground state.", "The magnetic order is undecided, since a rougher run with opposed spins, which are slight within the atomic spheres, ended near or below parallel spins and wasn't followed up. DFT often gives a metal weak moments that the real one lacks, so this one's may not be real."]}, "run_times": {"this_property": ["r²SCAN+rVV10 single point with band energies, 3 runs (7 atoms, 588 k-points, spin-polarised): from 8 s (bands at 60 k-points) to 34 s (bands at 320 k-points) on 16 vCPUs (AMD EPYC), summing to 55 s.", "BoltzTraP2, band interpolation and Boltzmann transport, 2 runs (7 atoms, 6 bands): 3 s (60 irreducible k-points) and 3 s (140 irreducible k-points) on 4 vCPUs (AMD EPYC).", "Together these used 15 vCPU-minutes."]}}